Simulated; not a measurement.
{"material": "amorphous SiO₂/largely crystalline HfO₂ with an oxide layer of 75% Pb and 25% Sm", "family": "dipole layers between amorphous silica and largely crystalline hafnia", "design": {"dopant": "Pb", "codopant": "Sm", "share": 25}, "added_cations_1e14_per_cm2": {"Pb": 5.44, "Sm": 1.81}, "method": "Learned potentials made this structure. NEP89 quenched the two films, and PET-MAD relaxed them, and then, with every mass set to 25 u, melted the middle of the stack at 5000 K, held it at 3200 K for 4.5 ps, cooled it to 1400 K in 9 ps and then to 100 K, and relaxed it. r²SCAN in our DFT code at 500 eV (PAW, Γ point, dipole correction) then relaxed it for up to 12 steps, towards 0.12 eV/Å. Atoms tagged 0 stayed where the potentials put them, and those tagged 2 moved as one body. The undoped stacks' and crystalline oxides' values were calculated beforehand in our DFT code, with the same PAW files. A threshold shift is the vacuum step of a blank, which is the same stack with a layer of HfO₂, less this stack's. The learned potential is poor for open 4f shells, so it melted Y in place of Sm, and only the DFT relaxation tells the two apart. There Sm is trivalent, with its 4f electrons held in the core, so their levels are left out of the gap.", "check_against_measurements": "This method missed its check: for six elements, differences between mean shifts were 0.32 V off, where 0.25 was allowed and predicting no change gives 0.44. That supports a large change's direction, and not its size. The other quantities are unchecked. No measured shift was compared for Pb. No measured shift was compared for Sm.", "limits": "There is no silicon channel, gate metal or fixed charge, and the layer was put at the interface by hand. The potentials have no explicit long-range electrostatics. PET-MAD's energies favour large dipoles more than r²SCAN's do, so it probably exaggerates differences between layers. The slab's free faces can set its gap. The melt's height is fixed by an assumed volume for each oxide, which the added thickness mostly repeats.", "note": "This is one small glass. Its step scatters from glass to glass by 0.6 to 1.2 V, depending on the layer, so only the mean of many is a prediction. A state's shares are as our DFT code divides it among the atoms, and another division would give other shares.", "caution": "Some of these results are doubtful; see the notes after them.", "zero_of_the_shifts": "The blank only adds HfO₂ to HfO₂, which should shift nothing, yet its vacuum step lies 0.26 ± 0.05 V from that of the stack with no layer, for an unknown cause. So the zero of these shifts is unsure by about that much, and those from the blank were mostly more negative than the measured ones.", "threshold_shift_of_all_cells_V": {"mean": -0.701, "standard_error": 0.072, "cells": 126, "mean_from_the_stack_with_no_layer": -0.436}, "r2SCAN": {"vacuum_step_hafnia_less_silica_eV": -0.329, "slab_gap_eV": 2.727, "highest_filled_state_shares": {"O": 0.73, "Si": 0.01, "Hf": 0.01, "Pb": 0.23, "Sm": 0.02}, "lowest_empty_state_shares": {"O": 0.36, "Si": 0.01, "Hf": 0.05, "Pb": 0.58, "Sm": 0.0}, "threshold_shift_V": -1.29, "largest_force_left_eV_per_angstrom": 0.402, "dopants": {"Pb": {"effective_coordination_number": 3.17, "oxygen_bond_angstrom": 2.312, "share_of_its_oxygens_on_Si": 0.53, "share_of_its_oxygens_on_Hf": 0.41}, "Sm": {"effective_coordination_number": 5.82, "oxygen_bond_angstrom": 2.34, "share_of_its_oxygens_on_Si": 0.27, "share_of_its_oxygens_on_Hf": 0.55}}, "Si_O_Si_bridges": 41, "oxygens_on_one_Si": 14, "O_O_bonds": 0}, "structure_from_the_learned_potentials": {"cell_angstrom": [10.5, 10.5, 30.0], "elements": "O O O O O O Si Si O Si Si O Si Si O O O Si O O O O O Si O Si O O O O O O Si O O Si Si Si O Si O O O O Si O O O Si O O Si Si Si O Si O O O Si O Si O O O Si O O O Si O O O Hf O Hf O O Hf O O O O O Hf Hf O O O O O O Hf O Hf O O O O Hf O O O O O O Hf Hf Hf Hf O O Hf O O O Hf Hf O O O Hf O O O Hf Hf Hf O Hf O O O Hf Hf O O Hf O O O O O Hf O O Pb O O O O Pb Sm Sm O Pb Pb O O Pb Pb", "tags": "01001011010111000000111110000110010111011001010100001110001000111111111121122112221212221211211211112221111212112222212221212222212112111211211111111111111111111", "positions_angstrom": [[6.141, 8.973, 7.661], [8.297, 3.559, 11.087], [9.391, 1.949, 9.421], [10.166, 5.298, 6.615], [0.529, 7.684, 10.254], [6.963, 2.756, 8.774], [8.36, 3.189, 9.518], [1.682, 8.771, 12.934], [1.742, 6.793, 5.843], [4.977, 10.191, 10.627], [8.683, 5.002, 7.221], [9.213, 0.509, 11.559], [2.133, 2.619, 14.836], [2.848, 0.85, 12.259], [5.403, 3.307, 6.816], [3.148, 7.397, 8.02], [1.824, 9.548, 8.344], [3.17, 6.574, 6.615], [3.683, 3.306, 8.794], [4.172, 9.455, 9.411], [6.23, 9.336, 11.17], [5.123, 1.237, 10.036], [8.547, 8.236, 11.438], [4.212, 2.576, 10.181], [4.405, 6.389, 10.955], [0.199, 6.823, 6.366], [8.494, 9.266, 6.937], [4.538, 7.1, 5.887], [6.724, 8.22, 5.366], [2.896, 2.069, 11.094], [2.906, 7.908, 12.358], [7.877, 6.436, 7.0], [0.592, 8.653, 8.931], [2.146, 5.433, 11.875], [10.077, 9.801, 9.415], [9.065, 0.409, 9.95], [9.967, 7.46, 11.481], [7.248, 8.758, 12.337], [7.638, 0.006, 9.176], [8.109, 5.042, 11.734], [6.688, 7.613, 13.302], [3.407, 5.007, 6.867], [8.854, 4.558, 8.795], [9.534, 5.863, 11.567], [5.357, 8.448, 6.304], [3.351, 3.277, 15.64], [4.016, 9.436, 6.646], [2.532, 6.57, 16.692], [8.147, 7.855, 6.155], [7.968, 3.675, 6.536], [6.979, 1.038, 6.828], [7.304, 10.127, 7.649], [1.25, 6.551, 17.604], [5.41, 5.318, 10.344], [7.726, 9.973, 13.323], [4.506, 4.257, 7.783], [0.11, 7.644, 7.768], [5.345, 5.358, 8.696], [7.837, 4.856, 13.313], [3.329, 9.028, 8.095], [9.567, 7.525, 5.387], [6.842, 2.643, 7.164], [6.891, 5.701, 10.893], [8.683, 1.965, 13.72], [4.179, 10.484, 12.022], [9.019, 0.476, 13.223], [4.179, 5.921, 13.59], [2.009, 8.961, 14.527], [5.035, 3.798, 10.885], [3.393, 6.351, 12.253], [0.28, 7.96, 12.792], [1.657, 10.238, 12.163], [10.184, 3.654, 24.632], [3.248, 9.419, 19.087], [10.148, 7.886, 20.655], [10.182, 10.345, 23.107], [4.933, 9.226, 22.819], [8.289, 0.096, 18.963], [4.94, 6.67, 20.446], [4.932, 6.504, 22.62], [4.933, 3.975, 22.81], [6.68, 3.655, 24.63], [3.218, 2.668, 20.84], [8.432, 9.23, 22.814], [4.951, 1.55, 20.444], [6.682, 5.093, 23.1], [10.185, 6.461, 24.572], [10.18, 1.211, 24.584], [6.654, 5.439, 20.938], [1.432, 9.225, 22.815], [10.25, 5.35, 20.954], [6.665, 7.907, 20.846], [1.432, 7.752, 24.204], [3.227, 0.134, 20.883], [3.168, 4.044, 19.361], [8.433, 3.98, 22.818], [10.134, 2.666, 20.82], [6.881, 5.607, 16.431], [1.294, 1.638, 15.866], [6.63, 9.284, 19.448], [4.94, 1.254, 22.623], [8.432, 6.507, 22.617], [3.179, 8.901, 24.634], [6.673, 0.14, 20.99], [1.032, 3.542, 14.035], [1.185, 7.862, 18.64], [1.39, 6.796, 20.563], [1.432, 2.506, 24.208], [8.355, 6.636, 20.492], [4.932, 7.754, 24.207], [3.092, 7.898, 20.496], [4.76, 5.323, 18.964], [10.185, 5.091, 23.101], [3.183, 6.458, 24.576], [1.437, 6.502, 22.618], [10.181, 8.902, 24.631], [3.182, 10.339, 23.106], [10.118, 9.359, 19.185], [6.682, 6.461, 24.575], [6.683, 8.903, 24.632], [8.434, 1.26, 22.623], [1.436, 1.461, 20.523], [1.434, 3.973, 22.814], [6.636, 2.583, 16.822], [3.184, 3.652, 24.631], [3.183, 5.091, 23.101], [8.432, 7.757, 24.202], [4.934, 2.507, 24.205], [3.185, 1.21, 24.575], [8.4, 1.546, 20.466], [1.428, 1.253, 22.626], [8.279, 8.053, 18.846], [2.783, 9.592, 17.048], [6.683, 10.345, 23.108], [10.196, 4.03, 19.341], [10.104, 0.128, 20.9], [10.357, 6.094, 16.97], [8.433, 2.507, 24.209], [1.401, 10.474, 19.143], [6.693, 2.61, 20.261], [6.687, 1.212, 24.583], [4.52, 2.72, 18.652], [8.544, 5.277, 19.011], [0.985, 10.199, 15.811], [1.433, 2.908, 19.007], [8.873, 2.681, 18.606], [3.807, 8.025, 15.787], [2.783, 1.597, 13.675], [10.185, 9.589, 17.136], [10.192, 10.399, 14.214], [5.019, 8.121, 18.866], [8.405, 1.293, 16.869], [6.642, 4.161, 18.368], [6.148, 5.847, 14.345], [4.998, 0.108, 18.972], [9.315, 3.691, 14.823], [0.92, 3.767, 11.717], [3.116, 5.378, 20.969], [1.474, 5.432, 18.886], [4.606, 1.655, 16.596], [8.466, 7.223, 16.594]]}, "structure_after_r2SCAN": {"cell_angstrom": [10.5, 10.5, 30.0], "elements": "O O O O O O Si Si O Si Si O Si Si O O O Si O O O O O Si O Si O O O O O O Si O O Si Si Si O Si O O O O Si O O O Si O O Si Si Si O Si O O O Si O Si O O O Si O O O Si O O O Hf O Hf O O Hf O O O O O Hf Hf O O O O O O Hf O Hf O O O O Hf O O O O O O Hf Hf Hf Hf O O Hf O O O Hf Hf O O O Hf O O O Hf Hf Hf O Hf O O O Hf Hf O O Hf O O O O O Hf O O Pb O O O O Pb Sm Sm O Pb Pb O O Pb Pb", "tags": "01001011010111000000111110000110010111011001010100001110001000111111111121122112221212221211211211112221111212112222212221212222212112111211211111111111111111111", "positions_angstrom": [[6.141, 8.973, 7.661], [8.288, 3.566, 11.079], [9.391, 1.949, 9.421], [10.166, 5.298, 6.615], [0.442, 7.646, 10.209], [6.963, 2.756, 8.774], [8.356, 3.183, 9.517], [1.476, 8.945, 12.711], [1.742, 6.793, 5.843], [4.895, 10.22, 10.653], [8.683, 5.002, 7.221], [8.933, 0.612, 11.496], [1.753, 2.869, 14.321], [2.645, 0.906, 12.053], [5.403, 3.307, 6.816], [3.148, 7.397, 8.02], [1.824, 9.548, 8.344], [3.17, 6.574, 6.615], [3.683, 3.306, 8.794], [4.172, 9.455, 9.411], [6.109, 9.342, 11.203], [5.11, 1.267, 10.072], [8.42, 8.244, 11.341], [4.198, 2.607, 10.181], [4.428, 6.483, 10.974], [0.199, 6.823, 6.366], [8.494, 9.266, 6.937], [4.538, 7.1, 5.887], [6.724, 8.22, 5.366], [2.804, 2.131, 10.938], [2.665, 8.082, 12.04], [7.877, 6.436, 7.0], [0.592, 8.653, 8.931], [2.14, 5.513, 11.634], [10.077, 9.801, 9.415], [9.04, 0.411, 9.92], [9.844, 7.485, 11.414], [7.133, 8.682, 12.313], [7.638, 0.006, 9.176], [8.055, 5.055, 11.71], [6.625, 7.488, 13.231], [3.407, 5.007, 6.867], [8.854, 4.558, 8.795], [9.47, 5.878, 11.512], [5.357, 8.448, 6.304], [2.91, 3.727, 15.019], [4.016, 9.436, 6.646], [1.857, 6.984, 16.135], [8.147, 7.855, 6.155], [7.968, 3.675, 6.536], [6.979, 1.038, 6.828], [7.304, 10.127, 7.649], [0.514, 7.022, 16.95], [5.366, 5.368, 10.343], [7.587, 9.918, 13.306], [4.506, 4.257, 7.783], [0.11, 7.644, 7.768], [5.345, 5.358, 8.696], [7.763, 4.863, 13.266], [3.329, 9.028, 8.095], [9.567, 7.525, 5.387], [6.842, 2.643, 7.164], [6.871, 5.698, 10.829], [8.319, 1.954, 13.824], [4.013, 10.557, 11.987], [8.76, 0.554, 13.128], [3.814, 6.299, 13.584], [1.83, 9.299, 14.242], [4.978, 3.85, 10.907], [3.233, 6.558, 12.115], [0.124, 8.034, 12.707], [1.457, 10.339, 11.79], [9.462, 4.258, 24.014], [2.634, 10.0, 18.591], [9.458, 8.473, 20.083], [9.461, 10.949, 22.488], [4.211, 9.83, 22.201], [7.607, 0.631, 18.434], [4.215, 7.233, 19.837], [4.21, 7.108, 22.002], [4.212, 4.579, 22.192], [5.959, 4.259, 24.011], [2.514, 3.249, 20.199], [7.711, 9.834, 22.195], [4.265, 2.143, 19.865], [5.961, 5.697, 22.482], [9.463, 7.065, 23.953], [9.459, 1.815, 23.965], [5.938, 6.008, 20.254], [0.71, 9.829, 22.196], [9.556, 5.91, 20.352], [5.971, 8.474, 20.275], [0.71, 8.356, 23.585], [2.53, 0.736, 20.31], [2.447, 4.6, 18.724], [7.712, 4.584, 22.199], [9.415, 3.233, 20.204], [6.206, 6.396, 16.162], [0.879, 2.061, 15.444], [5.964, 9.837, 18.888], [4.218, 1.858, 22.004], [7.711, 7.111, 21.999], [2.458, 9.505, 24.015], [5.968, 0.718, 20.403], [0.658, 3.643, 13.382], [0.352, 8.333, 17.961], [0.648, 7.33, 19.926], [0.711, 3.11, 23.59], [7.685, 7.237, 19.88], [4.21, 8.358, 23.588], [2.35, 8.445, 19.881], [3.986, 5.926, 18.338], [9.463, 5.695, 22.482], [2.461, 7.062, 23.957], [0.715, 7.106, 21.999], [9.459, 9.506, 24.012], [2.461, 10.943, 22.487], [9.404, 9.928, 18.588], [5.96, 7.065, 23.956], [5.961, 9.507, 24.014], [7.712, 1.863, 22.004], [0.728, 2.017, 19.9], [0.713, 4.576, 22.195], [5.958, 3.58, 15.828], [2.462, 4.256, 24.012], [2.462, 5.695, 22.482], [7.71, 8.361, 23.584], [4.212, 3.111, 23.586], [2.463, 1.814, 23.956], [7.696, 2.105, 19.864], [0.707, 1.856, 22.007], [7.604, 8.634, 18.262], [2.339, 10.05, 16.615], [5.961, 10.949, 22.489], [9.476, 4.56, 18.727], [9.428, 0.716, 20.288], [9.679, 6.598, 16.174], [7.711, 3.111, 23.591], [0.741, 10.997, 18.55], [5.999, 3.181, 19.721], [5.965, 1.816, 23.964], [3.878, 3.296, 18.033], [7.939, 5.882, 18.425], [0.66, 10.582, 15.512], [0.721, 3.43, 18.37], [8.107, 3.23, 17.95], [3.511, 8.224, 15.5], [2.479, 1.669, 13.45], [9.537, 10.261, 16.563], [10.119, 10.556, 13.8], [4.34, 8.68, 18.308], [7.446, 1.733, 16.202], [5.984, 4.799, 17.875], [5.755, 5.522, 14.279], [4.352, 0.69, 18.417], [9.301, 3.861, 14.667], [0.844, 4.013, 11.099], [2.38, 5.933, 20.337], [0.7, 5.934, 18.256], [4.165, 2.213, 16.037], [7.828, 7.916, 15.868]]}, "notes_on_the_results": {"known_limit": "Where our DFT code holds a lanthanide's 4f shell in the core, it uses pslibrary's PAW files with an added f projector. That projector was set by agreement with VASP, so a repeat in VASP isn't wholly independent. "}, "run_times": ["melt and quench of 2 cells with the learned potential PET-MAD, 64 runs (161 atoms): 2,015 to 6,331 s each on 4 vCPUs (AMD EPYC, Intel Xeon).", "r²SCAN relaxation in our DFT code, 127 runs (161 atoms): 126 to 974 s each on 16 vCPUs (AMD EPYC, Intel Xeon).", "HSE06 single point in our DFT code, 4 runs (161 atoms): 677 to 1,255 s each on 16 vCPUs (AMD EPYC, Intel Xeon)."]}